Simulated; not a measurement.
{"formula": "CaLa2FeO6", "space_group": "P-1", "property": "refractive index and optical absorption", "method": {"name": "r²SCAN+U by independent particles, moved to HSE06's gap, without excitons, local fields, phonons or spin–orbit coupling", "program": "dft", "known_error": "We have no test on magnets, and in our tests on 54 other crystals with direct gaps over 1.2 eV, it missed the refractive index measured below the gap by 3% on average."}, "notes": ["In a magnet one shift for all transitions is crude, and those within an ion's own shell, which colour many such crystals, are missing. r²SCAN+U misplaces the f levels of La, so the transitions from or to them are unreliable.", "The onsets share the error of HSE06's gap. In our tests on 44 magnetic insulators of 3d metals, HSE06 missed the measured gap, mostly an edge of absorption, by 0.7 eV on average, and was usually too wide.", "The remaining notes are on the crystal's structure and ground state.", "The crystal's structure is within 0.1 Å of space group R-3.", "In our tests on oxides, the gap in r²SCAN with a U missed measured ones by 0.5 eV on average, and was about as often too wide as too narrow.", "r²SCAN+U can choose the wrong magnetic order, or give one to a crystal that really has none.", "With a U, an order of the d orbitals can distort a crystal far more than it really does."], "structure": {"cell": {"a": 5.545, "b": 5.576, "c": 5.586, "alpha": 62.3, "beta": 62.54, "gamma": 62.58}, "sites": [["Ca", "1a", 0, 0, 0], ["La", "2i", 0.2572, 0.2595, 0.2567], ["Fe", "1h", 0.5, 0.5, 0.5], ["O", "2i", 0.1862, 0.7135, 0.3575], ["O", "2i", 0.2831, 0.6428, 0.8155], ["O", "2i", 0.3598, 0.186, 0.7147]], "relaxed_in": "r²SCAN+U (U = 2.5 eV on Fe)", "starting_structure": "a calculated one from the Materials Project"}, "values": {"refractive_index_at_long_wavelengths": 2.2, "electronic_permittivity": 4.85, "refractive_index_at_589_nm": 2.28, "refractive_index_at_589_nm_by_polarisation": {"at 28° from c": 2.25, "at 44° from a": 2.29, "at 53° from b": 2.31}, "birefringence_at_long_wavelengths": 0.055, "birefringence_at_589_nm": 0.058, "abbe_number": 19, "onset_of_direct_absorption_at_1_per_μm_eV": 3.4, "onset_above_band_gap_eV": 0.15, "onset_of_direct_absorption_at_10_per_μm_eV": 4.06, "direct_absorption_at_589_nm_per_μm": 0, "efficiency_of_an_ideal_solar_cell_0.5_μm_thick_by_direct_absorption_percent": 1.6}, "ground_state": {"method": "r²SCAN+U", "program": "dft", "energy_above_hull_meV_per_atom": 93, "magnetic_order": "antiferromagnetic"}, "notes_on_the_results": {"notes": ["Every transition is moved up by 1.22 eV, which makes the least direct gap 3.25 eV, as in HSE06. That is also its band gap.", "The transition across r²SCAN+U's least direct gap is forbidden or nearly so: its Kane energy 2|p|²/m is under 0.01 eV. The first transition at that point whose mean Kane energy is 1 eV or more lies 2.06 eV higher.", "Some polarisation reaches 1 per μm at 3.32 eV, and each has done so by 3.67 eV. But they don't all reach it at once until 3.96 eV.", "Up to 10 eV, the mean ε₂, smoothed by 0.1 eV, has peaks of 4.2 at 4.7 eV, 6.7 at 6.8 eV and 5.8 at 9.2 eV.", "The remaining notes are on the crystal's structure and ground state.", "The crystal's relaxation began in space group R-3 with 10 atoms in the primitive cell, and didn't keep that symmetry.", "Another structure of this formula, one from the Materials Project in space group P-1, lies 21 meV per atom below the crystal."]}, "run_times": {"this_property": ["HSE06 single point with band energies (20 atoms, 30 k-points, bands at 7 k-points, spin-polarised): 88 s on 16 vCPUs (AMD EPYC).", "r²SCAN+U single point with independent-particle optics (20 atoms, 162 k-points, 209 bands, k·p interpolation between the k-points, spin-polarised): 2.7 min on 16 vCPUs (AMD EPYC).", "r²SCAN+U single point with independent-particle optics (20 atoms, 162 k-points, 1 k-point for the optics, 97 empty bands, spin-polarised): 2.1 min on 16 vCPUs (AMD EPYC).", "Together these used 1.7 vCPU-hours."]}}